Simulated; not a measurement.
{"formula": "Sc3CrO6", "space_group": "R-3", "property": "the optical frequencies, with the atoms that move in each", "method": {"name": "lattice dynamics at Γ, starting from the crystal as relaxed in rVV10", "program": "VASP 6.6.1", "run_in": "rVV10", "as_run": ["VASP calculated the vibrations at Γ from displacements in rVV10, for the relaxed crystal, in its magnetic order."], "in_general": "The harmonic frequencies at the zone centre of the primitive cell are calculated in the ground state's own method and magnetic order, for a metal or an insulator. They leave out the longitudinal shift, anharmonicity and the rest of the zone, so they can't show that a crystal is stable. Against 15 or more crystals' measurements, r²SCAN's and HSE06's highest frequency was typically 2 or 3% off, more if soft. Our DFT code gives the force constants, or VASP the forces on displaced atoms, from which our own scripts take them. The scripts impose the crystal's symmetry and the acoustic sum rule, and find the modes."}, "notes": ["VASP calculated the vibrations at Γ from displacements in rVV10, for the relaxed crystal, in its magnetic order."], "values": {"lowest_optical_vibration_at_Γ_in_cm⁻¹": 159, "highest_vibration_at_Γ_without_the_longitudinal_shift_in_cm⁻¹": 664}, "structure": {"cell": {"a": 8.853, "c": 10.295}, "sites": [["Sc", "18f", 0.0426, 0.2669, 0.2049], ["Cr", "3a", 0, 0, 0], ["Cr", "3b", 0, 0, 0.5], ["O", "18f", 0.0242, 0.2085, 0.4006], ["O", "18f", 0.0273, 0.1867, 0.8784]], "relaxed_in": "rVV10", "starting_structure": "a calculated one from the Alexandria database"}, "notes_on_the_results": {"notes": ["Optical vibrations at Γ in cm⁻¹, each with the element that has the largest share of its kinetic energy: 159 (×2, 57% Sc), 167 (52% Sc), 205 (90% Sc), 211 (×2, 41% Cr), 225 (×2, 87% Sc), 231 (65% Sc), 244 (92% Sc), 261 (×2, 51% O), 273 (64% Cr), 298 (×2, 43% O), 304 (×2, 64% O), 310 (70% O), 316 (×2, 42% Sc), 321 (52% Sc), 336 (69% O), 344 (×2, 55% O), 355 (×2, 65% O), 365 (84% O), 374 (×2, 65% Sc), 383 (×2, 62% O), 383 (92% O), 383 (74% O), 401 (×2, 84% O), 407 (63% O), 412 (×2, 60% O), 416 (81% O), 432 (96% O), 450 (59% O), 451 (×2, 77% O), 495 (×2, 93% O), 509 (75% O), 514 (×2, 90% O), 547 (×2, 99% O), 571 (96% O), 606 (×2, 91% O), 610 (×2, 97% O), 634 (96% O), 664 (98% O). In a polar crystal these are the transverse frequencies.", "Each element's frequency in cm⁻¹, if one of its atoms moved in every primitive cell, all in step, with the other atoms held, as a root mean square over sites and directions: Sc 296, Cr 323 and O 444. The root mean square of all the frequencies at Γ, with the three acoustic ones as zero, is 394 cm⁻¹."]}, "run_times": {"this_calculation": ["VASP, rVV10 forces in one displaced cell for Γ phonons, 20 runs (20 atoms, 81 k-points, spin-polarised): 7.6 to 13 min each on 16 vCPUs, summing to 3.4 h."]}}